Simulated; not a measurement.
{"formula": "SrGeVO5", "space_group": "C2/c", "property": "magnetic ground state among collinear orders", "method": {"name": "r²SCAN+U (U = 1 eV on V)", "program": "dft", "known_error": "On oxides and halides with a U in our tests, it told rightly whether a magnet has a net moment or is an antiferromagnet in 158 of 184, missed measured ordered moments by 0.3 μB on average, and gave an order to 10 of 11 that really have none. Its competing phases and elements may have used one too. Put on one zero, their energies agreed within 0.13 meV per atom in nine of ten, but about one magnetic run in fifty ended in another state."}, "notes": ["The moments are spins alone, and a site's is that within a sphere whose radius is about 0.4 of its atom's shortest bond.", "A label such as O1 counts that element's sites, in the structure's order.", "A U can give moments to a compound with one d electron that really has none, as it does the metal SrVO₃, and VO₂, whose ions really pair."], "caution": "Some of these results are doubtful; see the notes after them.", "values": {"magnetic_order": "antiferromagnetic", "kind_of_order_is_decided_in_this_method": true, "net_moment_μB_per_formula_unit": 0.0, "site_moments_μB": {"V": [0.8, -0.8], "O1": [0.08, -0.08]}, "list_of_orders": [{"order": "the ground state's order (spins opposed in none of the V–V pairs at 3.53 Å and all at 5.66 Å)", "energy_meV_per_magnetic_atom": -1.8}, {"order": "spins opposed in none of the V–V pairs at 3.53 Å and half at 5.66 Å", "energy_meV_per_magnetic_atom": -0.9}, {"order": "parallel spins", "energy_meV_per_magnetic_atom": 0}, {"order": "spins opposed in half of the V–V pairs at 3.53 Å and all at 5.66 Å", "energy_meV_per_magnetic_atom": 1.1}, {"order": "spins opposed in all of the V–V pairs at 3.53 Å and all at 5.66 Å", "energy_meV_per_magnetic_atom": 3.6}]}, "structure": {"cell": {"a": 6.762, "b": 9.075, "c": 7.069, "beta": 112.95}, "sites": [["Sr", "4e", 0, 0.3318, 0.25], ["Ge", "4e", 0, 0.6884, 0.25], ["V", "4a", 0, 0, 0], ["O", "4e", 0, 0.0521, 0.25], ["O", "8f", 0.1007, 0.2028, 0.6024], ["O", "8f", 0.194, 0.4319, 0.9171]], "relaxed_in": "r²SCAN+U (U = 1 eV on V)", "starting_structure": "a calculated one from the Alexandria database"}, "ground_state": {"method": "r²SCAN+U", "program": "dft", "energy_above_hull_meV_per_atom": 1}, "notes_on_the_results": {"notes": ["By their coarse meshes of k-points, the list's energies can be several meV off.", "Spins are parallel out to 3.53 Å, and opposed in all of the V–V pairs at 5.66 Å and in all at 5.93 Å. The spins form alternating (010) layers, 4.5 Å apart. The pairs that O bridges at over 140° are V–O–V at 3.53 Å (150°), all parallel.", "This is the lowest state found from ten collinear starts. The list's distances and energies, per V, are from rougher runs with fewer k-points, on the structure relaxed from parallel spins. With the full k-points, and relaxed only where that promised a gain, this state lies 1.8 meV per V below parallel spins. Relaxing this order promised next to no gain, so its structure is the one to which the parallel start relaxed. The list leaves out further states, from +2.3 up.", "The electrons with a U may settle in several states, and this is the lowest that a search found in this cell."]}}